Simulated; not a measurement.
{"formula": "CoRu3Al4", "space_group": "I4/mmm", "property": "Bader charges", "method": {"name": "r²SCAN, with Bader's analysis of the density", "program": "our DFT code", "known_error": "In our tests on over 100 crystals, our DFT code's and VASP's mean charges of an element differed by 0.01 e in the median, and by about 0.3 e at most, in perchlorates, where our DFT code's match a calculation with all the electrons."}, "notes": ["Sites are numbered by element in the order of the structure's list, and are given only where an element's atoms differ by 0.05 e or more.", "A Bader charge is not an oxidation state: in a salt it's usually smaller, and in an alloy it also counts how the atoms share the space.", "Our own script averages the atoms' charges, and gives any maximum of the density on a bond between two like atoms of a non-metal or metalloid to those atoms.", "Electrons between the atoms, as in an electride, count as an atom's unless the density has a maximum there.", "The remaining notes are on the crystal's structure and ground state.", "r²SCAN puts the magnetic metals Cr, Fe and Co too low in energy beside many of their compounds, so one that has been made can seem unstable, most of all where that element is among its competing phases."], "caution": "The crystal's structure or ground state is in some doubt; see the notes after the results.", "structure": {"cell": {"a": 4.169, "c": 11.846}, "sites": [["Co", "2a", 0, 0, 0], ["Ru", "2b", 0, 0, 0.5], ["Ru", "4e", 0, 0, 0.2493], ["Al", "8g", 0, 0.5, 0.1232]], "relaxed_in": "r²SCAN", "starting_structure": "a calculated one from the Alexandria database"}, "values": {"mean_charges_e": {"Co": -1.2, "Ru": -2.32, "Al": 2.04}, "charges_of_unlike_sites_e": {"Ru1": -2.63, "Ru2": -2.17}, "mean_basin_volumes_Å3": {"Co": 16.0, "Ru": 22.3, "Al": 5.0}}, "ground_state": {"method": "r²SCAN", "program": "our DFT code", "energy_above_hull_meV_per_atom": 7, "magnetic_order": "antiferromagnetic"}, "notes_on_the_results": {"notes": ["The remaining notes are on the crystal's structure and ground state.", "Only some starts reach its moments, and DFT often gives such a metal moments that the real one lacks, so this one's may not be real."]}, "run_times": {"this_property": ["Our DFT code, r²SCAN single point with Bader charges, 2 runs (16 atoms, 576 k-points, spin-polarised): 62 to 85 s each on 16 vCPUs (AMD EPYC)."]}}